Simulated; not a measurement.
{"formula": "SeI2", "space_group": "Fd-3m", "property": "electric field gradients and quadrupole couplings", "method": {"name": "r²SCAN+rVV10", "program": "dft", "known_error": "In our tests on 74 crystals, 83 quadrupole couplings of various elements lay typically 10% from the measured ones, and within 25% four times in five, though small ones can be far off."}, "notes": ["The gradients are for atoms at rest. Vzz is the tensor's principal value of largest size. A coupling is the size of eQVzz/h, for the isotope's tabulated quadrupole moment Q (Stone, IAEA, INDC(NDS)-0833, 2021).", "Spin–orbit coupling is left out, which can move the gradients at and beside I. In our tests it moved some heavy elements' by next to nothing, and Bi's in Bi₂Se₃ by over half."], "caution": "The crystal's structure or ground state is in some doubt; see the notes after the results.", "structure": {"origin_choice": 2, "cell": {"a": 12.697}, "sites": [["Se", "8a", 0.125, 0.125, 0.125], ["I", "16c", 0, 0, 0]], "relaxed_in": "r²SCAN+rVV10", "starting_structure": "a calculated one from the Open Quantum Materials Database"}, "values": {"sites": {"Se": {"Vzz_1e21_V_per_m2": 0.0}, "I": {"Vzz_1e21_V_per_m2": 136, "asymmetry": 0.0, "Vzz_axis": "along ⟨111⟩ (towards a neighbouring Se)", "isotope": "127I", "quadrupole_coupling_size_MHz": 2260, "highest_NQR_line_MHz": 678}}}, "ground_state": {"method": "r²SCAN+rVV10", "program": "dft", "energy_above_hull_meV_per_atom": 163, "magnetic_order": "none"}, "notes_on_the_results": {"notes": ["Among the atoms of I, Vzz lies along 4 different directions.", "By Löwdin's projections, I's p orbital along the axis of Vzz holds 1.06 electrons, and the two across it 1.95 each on average. These counts move charge from anions to cations, so they compare only between sites with like neighbours, and to about 0.03 electron. In our tests such counts followed large changes of a gradient, but not always those of about 10%.", "The remaining notes are on the crystal's structure and ground state.", "Another structure of this formula, one from the Materials Project in space group P4_2/mnm, whose strongest bonds, judged by their lengths, form chains, lies 33 meV per atom below the crystal.", "In r²SCAN+rVV10, a gap as narrow as this crystal's is often half the real one, or less."]}, "run_times": {"this_property": ["r²SCAN+rVV10 single point with electric field gradients (6 atoms, 5×5×5 k-mesh): 20 s on 4 vCPUs (Intel Xeon).", "r²SCAN+rVV10 single point (6 atoms, 5×5×5 k-mesh): 28 s on 4 vCPUs (Intel Xeon).", "Together these used 3.2 vCPU-minutes."]}}